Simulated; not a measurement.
{"formula": "MnNi15Zn4", "space_group": "P4/mmm", "property": "relaxed structure and formation energy", "method": {"name": "r²SCAN", "program": "dft", "known_error": "On magnetic metals in our tests, it missed measured formation enthalpies by 0.08 eV per atom and volumes by 2% on average. Its competing phases and elements may have used any of our builds. Put on one zero, their energies agreed within 0.13 meV per atom in nine of ten, but about one magnetic run in fifty ended in another state."}, "notes": ["A learned potential took the relaxation's first steps, and DFT finished it. No distortion of lower symmetry was looked for, except any that an order of spins or orbitals brings, so the crystal may be unstable against one.", "The hull is built from a list of measured and predicted phases of these elements, in the same method. Most of those were relaxed by a learned potential and then loosely by DFT, which in a few left the potential's cell as it was.", "In our tests the cohesive energies of 22 transition metals missed by 0.4 eV per atom on average, and a compound carries its elements' errors in proportion.", "The states at the Fermi level are averaged over about 0.1 eV.", "A label such as Ni1 counts that element's sites, in the structure's order.", "The formation energy is relative to antiferromagnetic δ-Mn (lower in r²SCAN than its usual form), ferromagnetic fcc Ni and hcp Zn.", "Our list of phases has no other structure of this formula, so none was compared.", "r²SCAN can give a metal moments that are too large, or that the real one lacks, and can choose the wrong order."], "structure": {"cell": {"a": 3.539, "c": 17.612}, "sites": [["Mn", "1a", 0, 0, 0], ["Ni", "1c", 0.5, 0.5, 0], ["Ni", "2e", 0, 0.5, 0.5], ["Ni", "2h", 0.5, 0.5, 0.2], ["Ni", "2h", 0.5, 0.5, 0.4001], ["Ni", "4i", 0, 0.5, 0.1004], ["Ni", "4i", 0, 0.5, 0.3003], ["Zn", "2g", 0, 0, 0.2008], ["Zn", "2g", 0, 0, 0.4001]], "relaxed_in": "r²SCAN", "before_relaxation": {"source": "a calculated one from the Alexandria database", "space_group": "P4/mmm", "cell": {"a": 3.578, "c": 17.83}, "sites": [["Mn", "1a", 0, 0, 0], ["Ni", "1c", 0.5, 0.5, 0], ["Ni", "2e", 0, 0.5, 0.5], ["Ni", "2h", 0.5, 0.5, 0.1989], ["Ni", "2h", 0.5, 0.5, 0.3999], ["Ni", "4i", 0, 0.5, 0.099], ["Ni", "4i", 0, 0.5, 0.2996], ["Zn", "2g", 0, 0, 0.2], ["Zn", "2g", 0, 0, 0.3998]]}}, "values": {"formation_energy_eV_per_atom": -0.123, "energy_above_hull_meV_per_atom": 19, "cohesive_energy_eV_per_atom": 4.07, "band_gap_eV": 0.0, "states_at_fermi_level_per_eV_per_atom": 0.65, "unenhanced_sommerfeld_coefficient_mJ_per_K2_per_mol_of_atoms": 1.53, "density_g_per_cm3": 9.01, "volume_Å3_per_atom": 11.03, "magnetic_order": "ferromagnetic", "kind_of_order_is_decided_in_this_method": true, "net_moment_μB_per_formula_unit": 10.61, "dimensions_of_bonding": 3, "is_polar": false, "nearest_neighbours_Å": {"Ni–Ni": 2.49, "Ni–Zn": 2.49, "Mn–Ni": 2.5}, "neighbours": {"Mn": "12 Ni at 2.50 Å [cuboctahedron]", "Ni1": "8 Ni at 2.50 Å and 4 Mn at 2.50 Å [cuboctahedron]", "Ni2, Ni3, Ni4 and Ni6": "8 Ni at 2.49 to 2.50 Å and 4 Zn at 2.49 to 2.50 Å [cuboctahedron]", "Ni5": "8 Ni (2 at 2.49 and 6 at 2.50 Å), 2 Mn at 2.50 Å and 2 Zn at 2.50 Å [cuboctahedron]", "Zn1 and Zn2": "12 Ni at 2.49 to 2.50 Å [cuboctahedron]"}, "shortest_distances_of_other_pairs_Å": {"Zn–Zn": 3.51, "Mn–Zn": 3.54, "Mn–Mn": 3.54}, "lowest_mixture_of_other_formulas": [{"formula": "NiZn", "space_group": "P4/mmm", "share_of_atoms": 0.4, "formation_energy_eV_per_atom": -0.254, "structure_is_from": "the Materials Project"}, {"formula": "Ni", "share_of_atoms": 0.4}, {"formula": "MnNi3", "space_group": "Pm-3m", "share_of_atoms": 0.2, "formation_energy_eV_per_atom": -0.203, "structure_is_from": "the Materials Project"}], "energy_above_that_mixture_meV_per_atom": 19}, "notes_on_the_results": {"notes": ["The relaxed crystal is itself among the listed phases, one from Alexandria."]}, "run_times": {"relaxation_and_ground_state": ["The learned potential PET-OMat, first guess at the structure, which DFT may not use (20 atoms): 13 s on 4 vCPUs (AMD EPYC).", "r²SCAN single point (20 atoms, 50 k-points, spin-polarised): 20 s on 4 vCPUs (Intel Xeon).", "r²SCAN single point, 10 runs (spin-polarised): from 14 s (20 atoms, 256 k-points, light settings) to 4.3 min (80 atoms, 64 k-points, light settings) on 16 vCPUs (AMD EPYC), summing to 13 min.", "r²SCAN relaxation, 2 runs (spin-polarised, 5 steps): 41 s (20 atoms, 256 k-points) and 77 s (40 atoms, 128 k-points) on 16 vCPUs.", "r²SCAN single point, 2 runs (40 atoms, 128 k-points, spin-polarised, light settings): 11 to 17 min each on 32 vCPUs (AMD EPYC).", "r²SCAN single point, with its SCF unconverged (40 atoms, 128 k-points, spin-polarised, light settings): 6.1 min on 16 vCPUs (AMD EPYC).", "r²SCAN single point with band energies (20 atoms, 1,014 k-points, bands at 130 k-points, spin-polarised): 74 s on 16 vCPUs (AMD EPYC).", "Together these used 21 vCPU-hours."]}}